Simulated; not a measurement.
{"formula": "C2H14CuF8N2O4V2", "space_group": "P-1", "property": "phonon spectrum", "method": {"name": "harmonic phonons by finite displacements in r²SCAN+U+rVV10", "program": "The DFT code for the forces and phonopy 4.13 for the interpolation, with our own scripts for the force constants and sums", "known_error": "In our tests of r²SCAN on magnetic insulators, mostly with a U, the highest optical frequency at Γ, without any longitudinal shift, was typically 1% from the measured one and at worst 35% (17 crystals), and the entropy, which lacks the spins' part, up to 22% too low (4)."}, "notes": ["The force constants are from frozen waves at 8 distinct wavevectors, on a superlattice that is at least 13 Å across.", "The LO–TO splitting is from Born charges and ε∞ found by perturbation theory with PBEsol+U, on the crystal as relaxed in PBEsol+U, with a U of 7 eV on Cu and 2.4 eV on V, so the longitudinal modes and the highest frequency are less sure than the rest.", "The optical frequencies at Γ are without the shift of the longitudinal modes.", "The sums over the modes are given whether or not the crystal survives to each temperature, and leave out anharmonicity, thermal expansion and the spins' part.", "The forces are those of its calculated ferrimagnetic order at 0 K.", "An instability between the calculated wavevectors could be missed, as could a weak one to a uniform strain.", "The Debye temperature is that of a Debye spectrum with the same mean frequency, and can lie far from the usual one, which rests on the sound waves.", "The dispersion's lines are in the reciprocal axes of the conventional cell, and run from Γ up to the wave that doubles the primitive cell. A point with * is interpolated, which is least sure for the lowest branches, and can make a real mode imaginary. At ζ = 0 the longitudinal modes have their shift for that direction. Only the lowest and the highest modes are listed, and … stands for the rest.", "Wavevectors q are in the reciprocal axes of the conventional cell.", "The remaining notes are on the crystal's structure and ground state.", "r²SCAN binds monovalent Cu in oxides too weakly against divalent Cu and the metal, by about 0.1 eV for each Cu atom in our test against measurement. So it makes Cu₂O unstable against CuO and Cu, though the real one is stable.", "r²SCAN+U+rVV10 can choose the wrong magnetic order, or give one to a crystal that really has none."], "caution": "Some of these results are doubtful; see the notes after them.", "values": {"has_imaginary_modes": null, "highest_frequency_cm-1": 3478, "optical_frequencies_at_gamma_cm-1": [69, 82, 97, 101, 106, 108, 117, 120, 125, 135, 143, 165, 166, 177, 178, 188, 200, 209, 219, 232, 233, 238, 240, 247, 253, 265, 273, 279, 284, 286, 299, 314, 317, 331, 340, 347, 369, 371, 404, 407, 410, 446, 462, 472, 473, 479, 488, 493, 513, 524, 535, 624, 629, 772, 783, 795, 902, 916, 918, 960, 981, 1000, 1030, 1070, 1073, 1096, 1234, 1277, 1368, 1371, 1391, 1450, 1489, 1504, 1552, 1558, 1640, 1647, 1651, 1658, 1669, 1679, 3061, 3074, 3096, 3099, 3125, 3146, 3192, 3196, 3213, 3218, 3411, 3413, 3437, 3445], "highest_longitudinal_frequency_at_gamma_cm-1": 3478, "frequencies_at_zone_boundary_cm-1": {"q = (0, 0, 1/2)": [28, 44, 66, 78, 88, 95, 100, 102, 116, 120, 127, 128, 139, 149, 150, 154, 178, 185, 189, 203, 215, 218, 225, 228, 236, 241, 249, 262, 266, 274, 285, 287, 293, 305, 313, 318, 330, 340, 346, 371, 372, 396, 411, 415, 444, 463, 470, 470, 485, 487, 493, 510, 531, 546, 626, 627, 767, 793, 795, 910, 912, 923, 964, 999, 1020, 1039, 1071, 1073, 1085, 1241, 1278, 1368, 1369, 1389, 1450, 1489, 1504, 1556, 1563, 1636, 1649, 1656, 1659, 1671, 1673, 3061, 3074, 3097, 3125, 3143, 3156, 3198, 3202, 3214, 3219, 3410, 3418, 3435, 3447], "q = (1/2, 1/2, 0)": [44, 64, 65, 71, 81, 84, 88, 94, 114, 122, 129, 136, 138, 144, 160, 170, 170, 174, 187, 197, 200, 218, 226, 234, 237, 247, 252, 258, 262, 275, 277, 280, 298, 299, 315, 325, 325, 337, 353, 360, 371, 400, 412, 416, 442, 445, 476, 498, 500, 509, 517, 528, 544, 552, 620, 627, 770, 790, 795, 904, 914, 923, 964, 984, 1002, 1030, 1070, 1074, 1099, 1234, 1281, 1368, 1370, 1391, 1449, 1488, 1506, 1551, 1560, 1637, 1646, 1654, 1661, 1668, 1676, 3061, 3074, 3098, 3101, 3128, 3146, 3190, 3197, 3226, 3228, 3413, 3416, 3438, 3445], "q = (1/2, 1/2, 1/2)": [46, 48, 64, 65, 74, 83, 88, 98, 118, 119, 120, 135, 138, 146, 147, 175, 182, 187, 194, 206, 211, 212, 222, 229, 237, 242, 253, 255, 264, 267, 270, 287, 290, 306, 317, 325, 332, 340, 350, 365, 371, 400, 411, 416, 438, 442, 474, 501, 503, 504, 515, 526, 530, 545, 620, 625, 771, 790, 795, 910, 917, 923, 965, 996, 997, 1029, 1071, 1075, 1086, 1241, 1281, 1369, 1369, 1389, 1450, 1488, 1506, 1548, 1565, 1634, 1647, 1654, 1659, 1671, 1676, 3061, 3074, 3098, 3111, 3128, 3146, 3187, 3201, 3225, 3225, 3411, 3419, 3433, 3449], "q = (0, 1/2, 0)": [46, 62, 63, 68, 86, 96, 98, 109, 118, 120, 126, 139, 147, 153, 157, 161, 174, 181, 194, 198, 213, 214, 220, 230, 233, 236, 241, 247, 253, 264, 272, 275, 305, 310, 318, 323, 328, 332, 348, 363, 371, 410, 411, 426, 444, 460, 473, 474, 492, 501, 504, 531, 549, 557, 626, 637, 777, 785, 794, 904, 912, 924, 963, 981, 998, 1030, 1070, 1073, 1098, 1235, 1279, 1369, 1370, 1391, 1450, 1489, 1505, 1552, 1558, 1642, 1647, 1652, 1659, 1671, 1675, 3061, 3074, 3091, 3103, 3125, 3146, 3198, 3201, 3214, 3219, 3411, 3414, 3442, 3468], "q = (1/2, 0, 1/2)": [56, 61, 66, 72, 92, 92, 101, 115, 124, 124, 131, 136, 149, 153, 161, 166, 178, 180, 182, 200, 202, 216, 216, 223, 237, 244, 248, 256, 262, 266, 273, 278, 294, 304, 315, 324, 329, 336, 360, 362, 376, 406, 411, 417, 435, 460, 475, 478, 490, 503, 511, 526, 534, 535, 626, 629, 775, 784, 795, 906, 915, 924, 965, 993, 1002, 1030, 1071, 1075, 1083, 1240, 1278, 1370, 1370, 1389, 1451, 1490, 1504, 1548, 1565, 1637, 1652, 1652, 1659, 1672, 1673, 3061, 3074, 3103, 3108, 3126, 3147, 3187, 3205, 3224, 3228, 3410, 3418, 3440, 3453], "q = (0, 1/2, 1/2)": [57, 63, 68, 82, 87, 96, 99, 110, 117, 117, 130, 138, 145, 151, 165, 168, 168, 182, 186, 192, 202, 219, 221, 228, 231, 241, 248, 252, 256, 267, 270, 285, 297, 306, 317, 321, 324, 341, 347, 364, 368, 403, 406, 425, 446, 452, 468, 477, 490, 506, 514, 519, 533, 556, 622, 626, 777, 778, 794, 912, 914, 923, 964, 997, 1009, 1030, 1071, 1072, 1087, 1240, 1280, 1368, 1369, 1390, 1451, 1488, 1504, 1556, 1559, 1639, 1649, 1654, 1660, 1671, 1674, 3061, 3074, 3104, 3116, 3128, 3146, 3190, 3210, 3214, 3218, 3409, 3417, 3446, 3452], "q = (1/2, 0, 0)": [61, 67, 72, 84, 87, 99, 99, 113, 118, 118, 130, 134, 136, 154, 162, 165, 182, 183, 188, 198, 203, 209, 216, 235, 238, 243, 243, 251, 255, 268, 272, 286, 293, 308, 308, 318, 318, 342, 349, 364, 383, 408, 412, 422, 448, 461, 469, 484, 490, 500, 510, 511, 534, 560, 622, 631, 775, 782, 794, 904, 913, 917, 964, 989, 999, 1030, 1070, 1075, 1096, 1234, 1277, 1368, 1371, 1391, 1450, 1490, 1504, 1551, 1560, 1641, 1648, 1651, 1660, 1674, 1675, 3061, 3074, 3097, 3102, 3126, 3147, 3190, 3198, 3225, 3232, 3412, 3416, 3444, 3447]}, "dispersion_cm-1": {"(ζ, 0, 0)": {"ζ = 0": [0, 0, 0, 69, 82, 97, 102, 106, 108, 117, 120, 125, 136, 144, 165, 173, 178, "…", 3240, 3411, 3413, 3445, 3453], "ζ = 1/4*": [31, 45, 70, 77, 87, 92, 103, 106, 110, 118, 119, 131, 136, 149, 163, "…", 3237, 3412, 3414, 3444, 3451], "ζ = 1/2": [61, 67, 72, 84, 87, 99, 99, 113, 118, 118, 130, 134, 136, 154, 162, "…", 3232, 3412, 3416, 3444, 3447]}, "(0, ζ, 0)": {"ζ = 0": [0, 0, 0, 69, 82, 97, 103, 106, 108, 117, 121, 125, 135, 149, 165, 168, 178, "…", 3218, 3411, 3414, 3445, 3473], "ζ = 1/4*": [29, 37, 60, 69, 80, 99, 104, 105, 111, 115, 119, 135, 140, 146, 164, "…", 3219, 3411, 3414, 3443, 3470], "ζ = 1/2": [46, 62, 63, 68, 86, 96, 98, 109, 118, 119, 126, 139, 147, 153, 157, "…", 3219, 3411, 3414, 3442, 3468]}, "(0, 0, ζ)": {"ζ = 0": [0, 0, 0, 69, 82, 97, 102, 106, 115, 117, 124, 125, 135, 143, 165, 174, 178, "…", 3218, 3411, 3417, 3437, 3445], "ζ = 1/4*": [19, 29, 60, 68, 81, 92, 102, 108, 112, 116, 127, 131, 136, 144, 162, "…", 3219, 3411, 3418, 3436, 3446], "ζ = 1/2": [28, 44, 66, 78, 88, 95, 100, 102, 116, 121, 127, 128, 139, 149, 150, "…", 3219, 3410, 3418, 3435, 3447]}}, "density_of_states": {"bin_width_cm-1": 200, "percent_of_modes": [20, 22, 13, 5, 5, 5, 5, 5, 6, 0, 0, 0, 0, 0, 0, 7, 3, 4]}, "mean_frequency_cm-1": 985, "mean_frequency_by_element_cm-1": {"N": 737, "H": 1744, "Cu": 205, "V": 354, "C": 820, "O": 435, "F": 290}, "debye_temperature_of_the_mean_frequency_K": 1889, "widest_gap_cm-1": 1382, "branch_groups": [{"branches": 41, "range_cm-1": [0, 383], "kinetic_energy_percent": {"F": 43, "O": 20}}, {"branches": 3, "range_cm-1": [396, 427], "kinetic_energy_percent": {"H": 60, "F": 22, "O": 13}}, {"branches": 10, "range_cm-1": [434, 573], "kinetic_energy_percent": {"F": 54, "V": 18, "O": 11}}, {"branches": 2, "range_cm-1": [619, 637], "kinetic_energy_percent": {"H": 87}}, {"branches": 3, "range_cm-1": [767, 802], "kinetic_energy_percent": {"H": 90}}, {"branches": 3, "range_cm-1": [902, 935], "kinetic_energy_percent": {"H": 77, "C": 15}}, {"branches": 1, "range_cm-1": [960, 965], "kinetic_energy_percent": {"H": 83, "C": 14}}, {"branches": 3, "range_cm-1": [981, 1039], "kinetic_energy_percent": {"O": 48, "C": 16, "V": 15, "N": 13}}, {"branches": 2, "range_cm-1": [1070, 1076], "kinetic_energy_percent": {"H": 60, "C": 26, "N": 14}}, {"branches": 1, "range_cm-1": [1083, 1099], "kinetic_energy_percent": {"H": 85, "N": 10}}, {"branches": 1, "range_cm-1": [1234, 1241], "kinetic_energy_percent": {"H": 57, "C": 32, "N": 11}}, {"branches": 1, "range_cm-1": [1277, 1281], "kinetic_energy_percent": {"H": 63, "C": 29}}, {"branches": 2, "range_cm-1": [1368, 1371], "kinetic_energy_percent": {"H": 86}}, {"branches": 1, "range_cm-1": [1389, 1392], "kinetic_energy_percent": {"H": 76, "C": 18}}, {"branches": 1, "range_cm-1": [1449, 1451], "kinetic_energy_percent": {"H": 66, "C": 32}}, {"branches": 1, "range_cm-1": [1488, 1490], "kinetic_energy_percent": {"H": 93}}, {"branches": 1, "range_cm-1": [1504, 1506], "kinetic_energy_percent": {"H": 92}}, {"branches": 2, "range_cm-1": [1548, 1565], "kinetic_energy_percent": {"H": 88, "N": 12}}, {"branches": 4, "range_cm-1": [1634, 1661], "kinetic_energy_percent": {"H": 97}}, {"branches": 2, "range_cm-1": [1668, 1679], "kinetic_energy_percent": {"H": 94}}, {"branches": 1, "range_cm-1": [3061, 3061], "kinetic_energy_percent": {"H": 94}}, {"branches": 1, "range_cm-1": [3073, 3074], "kinetic_energy_percent": {"H": 95}}, {"branches": 4, "range_cm-1": [3090, 3157], "kinetic_energy_percent": {"H": 92}}, {"branches": 4, "range_cm-1": [3187, 3242], "kinetic_energy_percent": {"H": 93}}, {"branches": 2, "range_cm-1": [3409, 3420], "kinetic_energy_percent": {"H": 93}}, {"branches": 2, "range_cm-1": [3433, 3478], "kinetic_energy_percent": {"H": 94}}], "zero_point_energy_meV_per_atom": 183.2, "vibrational_free_energy_meV_per_atom": {"50 K": 183, "100 K": 182, "200 K": 175, "298 K": 163, "600 K": 102, "1000 K": -19}, "vibrational_entropy_J_per_K_mol_atoms": {"50 K": 1.1, "100 K": 3.8, "200 K": 9.2, "298 K": 13.8, "600 K": 24.3, "1000 K": 33.8}, "isochoric_heat_capacity_J_per_K_mol_atoms": {"50 K": 2.3, "100 K": 5.7, "200 K": 10.1, "298 K": 12.7, "600 K": 17.2, "1000 K": 20.2}, "isochoric_specific_heat_at_298_K_J_per_g_K": 0.937, "mean_on_site_force_constant_N_per_m": {"N": 1001, "H": 250, "Cu": 236, "V": 569, "C": 856, "O": 426, "F": 119}, "rms_displacement_along_one_axis_at_298_K_Å": null, "rms_displacement_along_one_axis_at_0_K_Å": null, "rms_displacement_by_axis_at_298_K_Å": null}, "structure": {"cell": {"a": 6.631, "b": 6.742, "c": 7.341, "alpha": 82.57, "beta": 67.08, "gamma": 72.39}, "sites": [["N", "2i", 0.0937, 0.4704, 0.2268], ["H", "2i", 0.0317, 0.4069, 0.7974], ["H", "2i", 0.1222, 0.6508, 0.5216], ["H", "2i", 0.1219, 0.3485, 0.1419], ["H", "2i", 0.1664, 0.2799, 0.4547], ["H", "2i", 0.2441, 0.5117, 0.1815], ["H", "2i", 0.2516, 0.8373, 0.6712], ["H", "2i", 0.3164, 0.6766, 0.8288], ["Cu", "1a", 0, 0, 0], ["V", "2i", 0.4491, 0.85, 0.2026], ["C", "2i", 0.0262, 0.407, 0.4384], ["O", "2i", 0.1878, 0.7825, 0.8082], ["O", "2i", 0.3592, 0.884, 0.4368], ["F", "2i", 0.1557, 0.8816, 0.1819], ["F", "2i", 0.2262, 0.2189, 0.8688], ["F", "2i", 0.4469, 0.1362, 0.1156], ["F", "2i", 0.492, 0.5603, 0.179]], "relaxed_in": "r²SCAN+U+rVV10 (U = 1 eV on V)", "starting_structure": "a measured one from the Crystallography Open Database"}, "ground_state": {"method": "r²SCAN+U+rVV10", "program": "dft", "energy_above_hull_meV_per_atom": 83, "magnetic_order": "ferrimagnetic", "kind_of_order_is_decided_in_this_method": false}, "notes_on_the_results": {"notes": ["The zone's boundary is listed only where a wave doubles the cell. The softest mode there has 34% of its kinetic energy on F, 22% on V, 12% on Cu and 11% on O. H moves furthest.", "A mode at Γ or on the zone's boundary is too soft, beside the calculation's noise, to be sure of its frequency or that it's real, so the displacements are unsettled and may be far off, and the sums at 50 to 200 K are less sure than the rest.", "The remaining notes are on the crystal's structure and ground state.", "The magnetic order is undecided, since the lowest states are too close to rank with confidence.", "The crystal has moments on Cu, which has no U, and in our tests on such compounds the gap in r²SCAN+U+rVV10 was typically a third of HSE06's."]}, "run_times": {"this_property": ["r²SCAN+U+rVV10 single point, 460 runs (spin-polarised): from 48 s (33 atoms, 288 k-points) to 9.3 min (66 atoms, 144 k-points) on 16 vCPUs, summing to 36 h.", "PBEsol+U single point, 2 runs (33 atoms, 36 k-points, spin-polarised): 11 to 14 s each on 16 vCPUs (Intel Xeon).", "PBEsol+U search for the lowest filling of the orbitals (33 atoms, 12 k-points, spin-polarised, light settings): 44 s on 4 vCPUs (Intel Xeon).", "PBEsol+U relaxation, 2 runs (33 atoms, spin-polarised): 32 s (36 k-points, 12 steps) and 43 s (140 k-points, 2 steps) on 16 vCPUs (Intel Xeon).", "PBEsol+U single point with band energies, 2 runs (33 atoms, 140 k-points, spin-polarised): 46 s (bands at 44 k-points) and 91 s (bands at 157 k-points) on 16 vCPUs (Intel Xeon).", "PBEsol+U DFPT permittivity and Born charges with their ground state (33 atoms, 80 k-points, further k-points of its own for the field's response, spin-polarised): 3.9 min on 16 vCPUs (Intel Xeon).", "phonopy, phonon spectrum and thermal properties from given force constants (33 atoms): 21 s on 4 vCPUs (AMD EPYC).", "phonopy, phonon density of states from given force constants (33 atoms): 10 s on 4 vCPUs (AMD EPYC).", "phonopy, phonon dispersion from given force constants (33 atoms): 2 s on 4 vCPUs (AMD EPYC).", "Together these used 573 vCPU-hours."]}}